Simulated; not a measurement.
{"formula": "SrCa2LaCo", "space_group": "P4/mmm", "property": "magnetic ordering temperature, exchange couplings and magnons", "method": {"name": "r²SCAN linear response, with a classical Monte Carlo", "program": "The DFT code and UppASD 6.0.2"}, "notes": ["The spins are turned slightly, with all the electrons free to relax, and the energy is mapped on E = −Σ J e·e over pairs of unit vectors, so a positive J favours parallel spins.", "The response is on a k-mesh of 500 points, with 62 empty bands and a smearing of 0.1 eV.", "The model leaves out anisotropy, which can hold a collinear order against a small gain.", "The Curie–Weiss temperature is much rougher than an ordering temperature, and can have the wrong sign where couplings compete.", "A coupling's neighbours are the number of such pairs that an atom of its first site has, on average.", "The remaining notes are on the crystal's structure and ground state.", "r²SCAN puts the magnetic metals Cr, Fe and Co too low in energy beside many of their compounds, so one that has been made can seem unstable, most of all where that element is among its competing phases.", "r²SCAN can give a metal moments that are too large, or that the real one lacks, and can choose the wrong order."], "caution": "Some of these results are doubtful; see the notes after them.", "structure": {"cell": {"a": 5.93, "c": 5.212}, "sites": [["Sr", "1a", 0, 0, 0], ["Ca", "2e", 0, 0.5, 0.5], ["La", "1c", 0.5, 0.5, 0], ["Co", "1d", 0.5, 0.5, 0.5]], "relaxed_in": "r²SCAN", "starting_structure": "a calculated one from the Alexandria database"}, "values": {"curie_temperature_K": null, "mean_field_temperature_K": null, "curie_weiss_temperature_K": 182, "model_keeps_the_order": false, "magnon_bandwidth_meV": null, "mean_spins_with_what_they_induce_μB": {"Co": 0.58}, "chief_couplings": [{"pair": "Co–Co", "distance_Å": 5.21, "neighbours": 2, "J_meV": -7.3}, {"pair": "Co–Co", "distance_Å": 5.93, "neighbours": 4, "J_meV": 12.1}, {"pair": "Co–Co", "distance_Å": 7.89, "neighbours": 8, "J_meV": -0.39}, {"pair": "Co–Co", "distance_Å": 8.39, "neighbours": 4, "J_meV": 3.4}, {"pair": "Co–Co", "distance_Å": 10.42, "neighbours": 2, "J_meV": 2.3}]}, "ground_state": {"method": "r²SCAN", "program": "dft", "energy_above_hull_meV_per_atom": 119, "magnetic_order": "ferromagnetic", "kind_of_order_is_decided_in_this_method": false}, "notes_on_the_results": {"notes": ["In this calculation it is a metal. The moment on La (0.11 μB) counts as induced, and not as a spin.", "All of one atom's couplings add up to: Co +46.9 meV. The model fades them out between 7 and 14 Å, and each sum is of the faded ones, though the chief couplings are given whole.", "Cooled in UppASD, the model ends in another collinear order, 17 meV per spin below this order. That gain is 41.3% of the cooled state's energy. In that state the Co–Co pairs at 5.21 Å that are parallel in this order have a mean cosine of −1.00, and the Co–Co pairs at 7.89 Å that are parallel in this order have a mean cosine of −1.00.", "In a classical Monte Carlo (UppASD) the cooled state orders at 238 K, against 309 K in mean field. Since that state isn't the collinear order that was calculated, neither of its temperatures is given as a value. Couplings from small turns may not hold so far from the calculated order, so they suggest only that turning some spins would lower it. Moments this small change their size as they turn, which the model leaves out, so the temperatures may be wrong by a factor of two or more.", "The remaining notes are on the crystal's structure and ground state.", "The magnetic order is undecided, since the lowest states are too close to rank with confidence."]}, "run_times": {"this_property": ["r²SCAN single point (5 atoms, 5×5×5 k-mesh, spin-polarised, light settings): 19 s on 4 vCPUs (Intel Xeon).", "r²SCAN single point with exchange couplings (5 atoms, 500 k-points, spin-polarised): 3.1 min on 16 vCPUs (Intel Xeon).", "UppASD, classical Heisenberg Monte Carlo temperature scan with the model's ground state (1 spin and 32 couplings per cell, supercells of some thousands of spins): 30 s on 16 vCPUs (AMD EPYC).", "Together these used 59 vCPU-minutes."]}}